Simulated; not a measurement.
{"formula": "MoCrFe", "space_group": "Imma", "property": "plasma frequency and Fermi velocity", "method": {"name": "r²SCAN", "program": "The DFT code and BoltzTraP2 26.3.1", "known_error": "In our tests on 28 metals, its plasma frequencies missed the measured ones by 13% in the median and were mostly too high, most of all in the magnets Fe and FeSn, at 1.7 and 2.6 times the measured."}, "notes": ["BoltzTraP2 interpolated the bands from 8222 irreducible k-points. The sums over the Fermi surface are at 300 K, without spin–orbit coupling, averaged over magnetic domains. The plasma frequency is Drude's, unscreened. All electrons are taken to have one mean free path λ, which isn't calculated. Correlations that make electrons heavier are left out.", "These are the figures of the magnetic order that is given, and can change much with that order.", "The remaining notes are on the crystal's structure and ground state.", "r²SCAN puts the magnetic metals Cr, Fe and Co too low in energy beside many of their compounds, so one that has been made can seem unstable, most of all where that element is among its competing phases.", "r²SCAN can give a metal moments that are too large, or that the real one lacks, and can choose the wrong order."], "caution": "The crystal's structure or ground state is in some doubt; see the notes after the results.", "values": {"plasma_frequency_eV": 2.55, "rms_fermi_velocity_1e5_m_per_s": 1.74, "resistivity_times_mean_free_path_1e-16_ohm_m2": 14.4, "lowest_plasma_frequency_eV": 2.51, "highest_plasma_frequency_eV": 2.6, "resistivity_times_mean_free_path_along_best_axis_1e-16_ohm_m2": 13.5, "resistivity_times_mean_free_path_along_worst_axis_1e-16_ohm_m2": 15.5}, "structure": {"cell": {"a": 4.682, "b": 4.721, "c": 6.901}, "sites": [["Mo", "4e", 0, 0.25, 0.6253], ["Cr", "4c", 0.25, 0.25, 0.25], ["Fe", "4a", 0, 0, 0]], "relaxed_in": "r²SCAN", "starting_structure": "a calculated one from the Alexandria database"}, "ground_state": {"method": "r²SCAN", "program": "dft", "energy_above_hull_meV_per_atom": 243, "magnetic_order": "antiferromagnetic"}, "notes_on_the_results": {"notes": ["The plasma frequency is 2.60 eV along b, 2.55 along c and 2.51 along a, with a root mean square of 2.55. On their own k-mesh, these sums have 1.04 states per eV and atom at the Fermi level.", "The resistivity times λ is 13.5 × 10⁻¹⁶ Ω m² along b, 14.5 along a and 15.5 along c, with a harmonic mean of 14.4.", "The remaining notes are on the crystal's structure and ground state.", "In its magnetic order, a distortion strains the crystal by up to 0.5%, which is averaged out in the structure that is given."]}, "run_times": {"this_property": ["r²SCAN single point with band energies, 32 runs (12 atoms, 576 k-points, spin-polarised): from 34 s (bands at 483 k-points) to 1.9 min (bands at 484 k-points) on 16 vCPUs, summing to 29 min.", "BoltzTraP2, band interpolation and Boltzmann transport, 4 runs (12 atoms, 20 bands): from 7 s (141 irreducible k-points) to 47 s (2,858 irreducible k-points) on 4 vCPUs (Intel Xeon), summing to 74 s.", "BoltzTraP2, band interpolation and Boltzmann transport (12 atoms, 20 bands, 8,222 irreducible k-points): 3.8 min on 32 vCPUs (AMD EPYC).", "Together these used 9.8 vCPU-hours."]}}